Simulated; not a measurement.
{"title": "Diffusion of Mg through ZrN, by Zr vacancies", "series": ["Guests in ZrN, on the Zr site", "Mg in conducting nitrides, on a metal's site"], "method": "Plane-wave PAW DFT in our DFT code, in a neutral periodic cell of the ideal crystal, of fixed size, at 0 K, with no zero-point energy or spin–orbit coupling. The learned potential PET-OMat-S 1.0 proposed starting structures, and gives none of the values. r²SCAN relaxed them with quicker settings: a 2×2×2 k-mesh, a smearing of 0.2 eV, coarser grids, larger cores for a host's late metals, and plane waves that fade out around 390 eV. r²SCAN's energies are single points at those structures, on a 6×6×6 mesh (interpolated from a coarser one) with that cutoff at 510 eV and a search for lower electronic and magnetic states, and are extrapolated from a smearing of 0.1 eV to none. PBEsol, RPBE and optB86b-vdW gave single points on the coarse mesh, with spin only where r²SCAN has moments and with those structures stretched to each one's own lattice, and take r²SCAN's correction for the mesh.", "search": "The potential found 3 forms and tried 27 paths between them. r²SCAN then made 4 relaxations, screened the saddles that could matter by single points, and made 2 climbing-image elastic bands, from bent starts. No saddle's vibrations were calculated. The search allows one vacancy, within 5.9 Å of the guest, and at most one host atom on a wrong site, so it leaves out clusters of vacancies. This is diffusion through the perfect lattice, while in a real film grain boundaries are often much faster.", "definitions": "The migration barrier is the highest saddle of the lowest path found on which the guest can travel without end, over the defect's lowest form. The pair has to travel as a whole, so the vacancy must also get round the guest, or leave it and come back. A binding energy is positive where the two attract. The activation energies are the highest saddle over the lone guest on its site, with and without the cost of making the vacancy, and hold at low temperature while few guests are paired. But where a vacancy costs less than the binding energy, most guests on these sites are paired in equilibrium, so the one with equilibrium vacancies counts from the pair, and equals the migration barrier. Clusters aren't allowed for. A guest that prefers another sort of site has to pay that difference too. A removed host atom goes to a reservoir at either of two limits. Each is where the host meets that pure element (hexagonal close-packed Zr; N₂ gas) or, if that comes first, where the other element's vacancies cost nothing. Each method has its own limits, which are named as in r²SCAN. These are outer bounds, which ignore antisites, the host's other compounds and any that the guest would form. A relaxation volume is by how much the defect would swell a free crystal, and directions are on the conventional cell's three axes.", "known_errors": "Against measurements, the main method's activation energies with equilibrium vacancies, taken at a pure element's chemical potential or midway between the two and not at these records' narrower limits, were 51% off on average (2.25 eV, and at worst 101% too high, for Mo in MoSi₂) for 10 cases in TiC, ZrC, NbC, NiAl, MoSi₂, TiSi₂, CoSi₂ and TiN, and 9 were too high. That misses our mark for the values. The other functionals erred alike. The cell's size and the search's limits explain a part. The rest, which wasn't tested, is probably that real samples are off stoichiometry, and diffuse by clusters of defects or along boundaries. So diffusion in a real film may be many decades faster. The barrier wasn't checked apart from the other terms. In tests, a final mesh 1.6 times as dense moved 9 barriers by 0.01 eV on average (0.4% of their size, and 0.03 eV at most), and 21 vacancies' formation energies by 0.03 eV on average (1.4% of their size, and 0.13 eV at most). Cells of twice the size moved 14 barriers by 0.09 eV on average (3.0% of their size, and 0.39 eV at most), and 12 vacancies' formation energies by 0.07 eV on average (2.3% of their size, and 0.29 eV at most). VASP in our DFT code's place moved 7 barriers by 0.01 eV on average (0.3% of their size, and 0.02 eV at most), and 4 vacancies' formation energies by 0.01 eV on average (0.3% of their size, and 0.02 eV at most). The search can miss a lower path or form. Of 53 routes that a test searched again, twice as hard and with other potentials, 4 ended with a saddle or a resting form over 0.1 eV lower, and 2 with one that much higher, by up to 23% of the barrier. Binding energies are less sure in proportion. The denser mesh moved 7 of them by 0.03 eV on average (9% of their size, and 0.06 eV at most), and the larger cells moved 10 by 0.04 eV (10%, and 0.14 eV at most).", "host": {"name": "ZrN", "structure": "rock salt", "space_group": "Fm-3m (225)", "r²SCAN lattice constants, Å": [4.586, 4.586, 4.586], "r²SCAN bulk modulus, GPa": 262, "supercell": "128 sites, at least 12.97 Å from their images", "formation energy, eV per atom": {"r²SCAN": -1.94, "PBEsol": -1.94, "RPBE": -1.54, "optB86b-vdW": -1.95}, "r²SCAN mean Bader charges, e": {"Zr": 1.98, "N": -1.98}, "r²SCAN chemical potentials, in eV from the pure elements'": {"Zr-rich (where N vacancies cost nothing)": {"Zr": -0.4, "N": -3.48}, "N-rich (where Zr vacancies cost nothing)": {"Zr": -2.62, "N": -1.26}}}, "values": {"migration barrier, eV": {"r²SCAN": 4.14, "PBEsol": 4.26, "RPBE": 3.85, "optB86b-vdW": 4.18}, "vacancy's formation energy, eV": {"against pure Zr": {"r²SCAN": 2.62, "PBEsol": 3.44, "RPBE": 2.42, "optB86b-vdW": 3.21}, "Zr-rich (where N vacancies cost nothing)": {"r²SCAN": 2.22, "PBEsol": 2.97, "RPBE": 1.97, "optB86b-vdW": 2.82}, "N-rich (where Zr vacancies cost nothing)": {"r²SCAN": 0.0, "PBEsol": 0.0, "RPBE": 0.0, "optB86b-vdW": 0.0}}, "activation energy with equilibrium vacancies, eV": {"Zr-rich (where N vacancies cost nothing)": {"r²SCAN": 6.31, "PBEsol": 7.19, "RPBE": 5.78, "optB86b-vdW": 6.95}, "N-rich (where Zr vacancies cost nothing)": {"r²SCAN": 4.14, "PBEsol": 4.26, "RPBE": 3.85, "optB86b-vdW": 4.18}}, "binding energy of the lowest pair, eV": {"r²SCAN": 0.05, "PBEsol": 0.05, "RPBE": 0.04, "optB86b-vdW": 0.05}, "activation energy at a fixed concentration of vacancies, eV": {"r²SCAN": 4.09, "PBEsol": 4.22, "RPBE": 3.81, "optB86b-vdW": 4.13}, "r²SCAN binding energy of a pair 5.62 Å apart, eV": 0.0, "the path's highest hop that moves the guest": {"in which": "the guest moves 3.04 Å", "its top over the lowest pair, eV": {"r²SCAN": 2.32, "PBEsol": 2.32, "RPBE": 2.11, "optB86b-vdW": 2.3}}, "directions": "That barrier is for travel in all three dimensions.", "agreement": "r²SCAN, PBEsol, RPBE and optB86b-vdW put the migration barrier from 3.85 to 4.26 eV, a spread of 10% of r²SCAN's value."}, "rates": {"about": "Each is log₁₀ of a rate in s⁻¹, as ν exp(−E/kT) with that functional's energy. ν is 4.7 THz, the frequency in a sine-shaped well of the limiting hop's r²SCAN height, length and mass. That leaves out the entropy and the number of equivalent hops, which can add two or more decades, and an error of 0.1 eV is 0.75 decades at 400 °C.", "one pair's passages over the highest saddle": {"100 °C": {"r²SCAN": -43.2, "PBEsol": -44.9, "RPBE": -39.3, "optB86b-vdW": -43.8}, "400 °C": {"r²SCAN": -18.3, "PBEsol": -19.3, "RPBE": -16.2, "optB86b-vdW": -18.6}, "800 °C": {"r²SCAN": -6.8, "PBEsol": -7.4, "RPBE": -5.4, "optB86b-vdW": -7.0}}}, "the lowest form, in r²SCAN": {"form": "The guest is on a site of Zr, 0.01 Å from its centre. Empty site: Zr (4.6 Å from the guest).", "guest's nearest atoms' distances, Å": {"N": [2.18, 2.25, 2.28, 2.28, 2.28, 2.28]}, "guest's Bader charge, e": 1.72, "guest's Bader volume, Å³": 4.7, "guest's moment, μB": 0.0, "relaxation volume, Å³": -6.0, "atoms around the guest (x y z from it, Å)": "N 2.18 0.00 0.00; N -2.25 0.00 0.00; N 0.01 2.28 0.00; N 0.01 0.00 -2.28; N 0.01 0.00 2.28; N 0.01 -2.28 0.00; Zr -2.26 2.28 0.00; Zr -2.26 0.00 2.28; Zr -2.27 0.00 -2.28; Zr -2.27 -2.28 0.00; Zr 0.01 2.27 -2.27; Zr 0.01 -2.28 2.27; Zr 2.33 2.22 0.00; Zr 0.01 2.28 2.28; Zr 0.01 -2.28 -2.28; Zr 2.33 0.00 2.22; Zr 2.33 0.00 -2.22; Zr 2.33 -2.22 0.00"}, "the highest saddle, in r²SCAN": {"on a hop in which": "an atom of Zr moves 3.07 Å", "that atom's nearest atoms' distances, Å": {"N": [1.99, 2.03, 2.23, 2.25]}, "guest's nearest atoms' distances, Å": {"N": [2.07, 2.15, 2.16, 2.33, 2.35, 2.69], "Zr": [2.66]}, "guest's Bader charge, e": 1.7, "guest's Bader volume, Å³": 4.7, "guest's moment, μB": 0.0, "relaxation volume, Å³": 1.3, "atoms around the guest (x y z from it, Å)": "N 0.14 2.06 -0.13; N -2.13 -0.24 -0.12; N 0.13 -0.24 2.14; N 0.24 -0.31 -2.29; N 2.32 -0.31 -0.22; Zr 1.27 -1.99 -1.22; N -0.07 -2.68 0.07; Zr -2.17 2.06 -0.14; Zr 0.14 2.06 2.18; Zr -2.15 -0.26 2.16; Zr 0.15 2.04 -2.43; Zr 2.44 2.05 -0.14; Zr -2.09 -0.32 -2.40; Zr 2.41 -0.31 2.10; Zr -2.19 -2.55 -0.16; Zr 0.16 -2.55 2.20"}, "path": {"about": "Energies here are r²SCAN's with the quicker settings, over form A, which is the lowest with the final ones. These hops can be repeated without end, and each round advances the guest by 1.62 Å along [1 -1 0] on average.", "forms": {"A": {"energy, eV": 0.0, "form": "The guest is on a site of Zr, 0.01 Å from its centre. Empty site: Zr (4.6 Å from the guest)."}, "B": {"energy, eV": 0.32, "form": "The guest is on a site of Zr, 0.1 Å from its centre. Empty site: Zr (3.1 Å from the guest)."}}, "hops": [{"from": "B", "to": "B", "in which": "an atom of Zr moves 3.07 Å", "top, eV": 4.2}, {"from": "B", "to": "B", "in which": "the guest moves 3.04 Å", "top, eV": 2.34}]}, "run_times": ["r²SCAN relaxation of the perfect supercell, in our DFT code (128 atoms): 57 s on 16 vCPUs (AMD EPYC).", "r²SCAN single points at the full cutoff, on the fine mesh with a search for lower electronic states, and on the coarse mesh, in our DFT code, 2 runs (127 to 128 atoms): 792 to 1,172 s each on 16 vCPUs (AMD EPYC, Intel Xeon).", "single points in PBEsol, RPBE, optB86b-vdW, in our DFT code, 2 runs (127 to 128 atoms): 121 to 134 s each on 8 vCPUs (AMD EPYC).", "relaxations of a reference crystal or molecule in each functional, in our DFT code, 8 runs (2 atoms): 6 to 15 s each on 8 vCPUs (AMD EPYC).", "a search for forms and paths with the learned potential PET-OMat-S 1.0, which only proposes structures (127 atoms): 466 s on 8 vCPUs (AMD EPYC).", "a stretch of the search for the lowest path, which is many r²SCAN relaxations and elastic bands, in our DFT code (127 atoms): 47 s on one H100.", "r²SCAN single points at the full cutoff, on the fine mesh with a search for lower electronic states, and on the coarse mesh, in our DFT code, 5 runs (127 to 128 atoms): 32 to 49 s each on one H100.", "single points in PBEsol, RPBE, optB86b-vdW, in our DFT code, 2 runs (127 to 128 atoms): 18 to 24 s each on one H100.", "a search for single sites' forms with the learned potential PET-OMat-S 1.0, which only proposes structures, 2 runs (127 to 128 atoms): 76 to 369 s each on 4 vCPUs (AMD EPYC).", "r²SCAN relaxations of one site, in our DFT code, 2 runs (127 to 128 atoms): 60 to 86 s each on 8 vCPUs (AMD EPYC)."]}